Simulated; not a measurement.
{"formula": "KNaMnBr4", "space_group": "P2_1/m", "property": "band gap", "method": {"name": "HSE06, without phonons or spin–orbit coupling", "program": "dft"}, "notes": ["Whether the gap is direct is judged in the zone of the magnetic cell, which is twice as large as the crystal's primitive cell and folds its bands.", "Excitations within a partly filled d shell can absorb light far below this gap.", "The remaining notes are on the crystal's structure and ground state.", "r²SCAN+U+rVV10 can choose the wrong magnetic order, or give one to a crystal that really has none."], "structure": {"cell": {"a": 7.1, "b": 7.355, "c": 8.654, "beta": 106.62}, "sites": [["K", "2e", 0.2274, 0.25, 0.0516], ["Na", "2e", 0.2225, 0.25, 0.5585], ["Mn", "2e", 0.7615, 0.25, 0.6747], ["Br", "2e", 0.5354, 0.25, 0.3977], ["Br", "2e", 0.5698, 0.25, 0.8742], ["Br", "4f", -0.0078, 0.4944, 0.271]], "relaxed_in": "r²SCAN+U+rVV10 (U = 1.7 eV on Mn)", "starting_structure": "a calculated one from the Alexandria database"}, "values": {"band_gap_eV": 4.64, "gap_type": "direct", "least_direct_gap_eV": 4.64, "sizes_of_the_largest_moments_within_atomic_spheres_μB": {"Mn": 4.39}}, "ground_state": {"method": "r²SCAN+U+rVV10", "program": "dft", "energy_above_hull_meV_per_atom": 64, "band_gap_eV": 4.03, "magnetic_order": "antiferromagnetic"}, "notes_on_the_results": {"on_the_method": {"known_error": "We have no test on such salts of divalent manganese, and in our tests on ten ionic halides without moments, to which it gave 4 to 6 eV, HSE06 was 1.1 to 2.6 eV narrower than the measured band gap."}}, "run_times": {"this_property": ["HSE06 single point with band energies (28 atoms, 9 k-points, bands at 7 k-points, spin-polarised): 2.0 min on 32 vCPUs (Intel Xeon)."]}}